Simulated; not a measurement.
{"formula": "CuSeO3", "space_group": "Pbca", "property": "Bader charges", "method": {"name": "r²SCAN+U (U = 3 eV on Cu), with Bader's analysis of the density", "program": "our DFT code", "known_error": "In our tests on over 100 crystals, our DFT code's and VASP's mean charges of an element differed by 0.01 e in the median, and by about 0.3 e at most, in perchlorates, where our DFT code's match a calculation with all the electrons."}, "notes": ["A Bader charge is not an oxidation state: in a salt it's usually smaller, and in an alloy it also counts how the atoms share the space.", "Our own script averages the atoms' charges, and gives any maximum of the density on a bond between two like atoms of a non-metal or metalloid to those atoms.", "The remaining notes are on the crystal's structure and ground state.", "In our tests on ten oxides and oxychlorides of divalent Cu, the gap in r²SCAN with a U missed measured ones by 0.4 eV on average, and was from 1.0 too narrow to 0.4 too wide.", "r²SCAN+U can choose the wrong magnetic order, or give one to a crystal that really has none."], "structure": {"cell": {"a": 5.962, "b": 12.259, "c": 7.053}, "sites": [["Cu", "8c", 0.1501, 0.0929, 0.078], ["Se", "8c", 0.1098, 0.1455, 0.5511], ["O", "8c", 0.0273, 0.5915, 0.1439], ["O", "8c", 0.1452, 0.5692, 0.5415], ["O", "8c", 0.2034, 0.2357, 0.9592]], "relaxed_in": "r²SCAN+U (U = 3 eV on Cu)", "starting_structure": "a calculated one from the Materials Project"}, "values": {"mean_charges_e": {"Cu": 1.27, "Se": 2.1, "O": -1.12}, "mean_basin_volumes_Å3": {"Cu": 10.5, "Se": 14.0, "O": 13.3}}, "ground_state": {"method": "r²SCAN+U", "program": "our DFT code", "energy_above_hull_meV_per_atom": 0, "magnetic_order": "antiferromagnetic"}, "run_times": {"this_property": ["Our DFT code, r²SCAN+U single point with Bader charges (40 atoms, 80 k-points, spin-polarised): 2.9 min on 16 vCPUs (AMD EPYC)."]}}